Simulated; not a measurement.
{"formula": "Cu4AlS4", "space_group": "I-42m", "property": "optical response and colour of a metal", "method": {"name": "r²SCAN", "program": "dft", "known_error": "In our tests on 21 metals, its reflectance near 633 nm missed the measured one by 4 percentage points in the median, but by 19 to 28 in copper, TiN and AuAl₂, and in an earlier test by 38 in VN."}, "notes": ["The spectrum is that of independent particles, without local fields or spin–orbit coupling. The free electrons' damping isn't calculated, but taken as 0.1 eV. The transitions between bands are smeared by 0.1 eV, and their lifetimes, which would smooth peaks and dips, are left out.", "A reflectance is a flat surface's at normal incidence, and the colour is that of its mirror reflection in daylight. They and ε are means over polarisations. The film is free-standing and has that mean ε, and the sunlight is AM1.5G. The sphere is far smaller than the wavelength, and a value for a range is a mean over photon energy.", "r²SCAN puts the filled d bands of Cu too high, so any transitions from them begin too low, in a true metal by some tenths of an eV.", "The lowest plasmon is taken as the first energy at which ε₁ rises through zero with an ε₂ under 2, or under 5 if that zero is sharp. The strongest peak of energy loss can lie far higher."], "values": {"unscreened_plasma_energy_of_free_electrons_eV": 2.92, "polarisation_of_plasmon_and_onset": "none, as they are those of the mean ε", "lowest_plasmon_eV": 1.3, "interband_onset_eV": null, "width_of_clear_window_above_plasmon_eV": 1.25, "reflectance_percent": {"450 nm": 23, "550 nm": 18, "633 nm": 13, "650 nm": 12}, "permittivity_at_633_nm": {"ε1": 4.5, "ε2": 0.33}, "interband_ε2": {"0.5 eV": 8.7, "0.75 eV": 2.3, "1 eV": 1.1, "1.25 eV": 0.53, "1.5 eV": 0.31, "2 eV": 0.21, "3 eV": 2.7, "5 eV": 9.4}, "colour_CIELAB": {"L*": 48, "a*": -3, "b*": -10, "C*": 10}, "sunlight_absorbed_by_an_opaque_piece_percent": 70, "daylight_through_a_10_nm_film_percent": 88, "width_of_hyperbolic_range_eV": 0.0, "absorption_of_a_small_sphere_in_water_um2_per_um3": {"400 to 700 nm": 2.9, "700 to 1350 nm": 18}, "mean_interband_ε2_from_800_to_2500_nm": 1.8}, "structure": {"cell": {"a": 5.358, "c": 10.637}, "sites": [["Cu", "4c", 0, 0.5, 0], ["Cu", "4e", 0, 0, 0.2521], ["Al", "2a", 0, 0, 0], ["S", "8i", 0.2473, 0.2473, 0.1255]], "relaxed_in": "r²SCAN", "starting_structure": "a calculated one from the Alexandria database"}, "ground_state": {"method": "r²SCAN", "program": "dft", "energy_above_hull_meV_per_atom": 111, "magnetic_order": "none"}, "notes_on_the_results": {"notes": ["With the transitions between bands, the lowest plasmon lies at 1.30 eV, where the mean ε₁ rises through zero and ε₂, with the free electrons' part, is 0.83. By axis, the lowest plasmons are: 1.32 eV across c and 1.28 eV along c.", "Up to 8 eV, the mean ε₂ of the transitions between bands has a local peak of 9.4 at 5.0 eV. It is already over 1 at 0.3 eV, the lowest energy that is looked at, so no onset is given. But it falls under 1 higher up. Counting only energies below 5 eV, it stays there longest from 1.05 eV, and that stretch ends at 2.55 eV. It stays under 1 from the plasmon up to 2.55 eV, which is a clear window of 1.25 eV.", "Between 0.5 and 5 eV, a small sphere of it in water absorbs with its most prominent peak at 1.07 eV, where its cross-section for each volume is 66 μm² per μm³ and ε is −2.9 + 1.3i for the polarisation that absorbs most. The sphere's plasmon needs ε₁ near −3.5 and a small ε₂."]}, "run_times": {"this_property": ["r²SCAN single point with independent-particle optics (9 atoms, 392 k-points, 196-point k-mesh for the optics, 98 bands, k·p interpolation between the k-points): 54 s on 4 vCPUs (Intel Xeon)."]}}